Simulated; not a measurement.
{"material": "amorphous Si₆₇B₂₁H₁₂ at 2.285 g/cm³", "family": "covalent amorphous films", "design": {"base": "Si", "second": "H", "second_percent": 12, "third": "B", "third_percent": 21, "fourth": null, "fourth_percent": 0, "packing": 100}, "nominal_atomic_percent": {"B": 21.0, "H": 12.0, "Si": 67.0}, "method": "One cell of this glass, which learned potentials quenched from the melt and DFT then relaxed. One cell's values scatter about the glass's. Springs hindered gas molecules from forming while it was hot, and where there is Si they also hinder any O from bonding to C or H. The density is an input. So fast a quench leaves far more dangling bonds than a real film has, and the composition may really crystallise or unmix. VASP then calculated the cells in r²SCAN+rVV10 at one k-point, without spin. A cell counts as relaxed if no force is over 0.15 eV/Å. A learned potential proposes how the ions follow a strain or a field, and directions in which it slides are pinned. That can leave one cell's modulus a fifth too high. The moduli are Voigt's averages, an upper bound. Neighbours are counted within 0.4 Å of the sum of their covalent radii but not across four-membered rings, and their means are over the atoms other than hydrogen. The mean bond length averages each kind of bond's median, and leaves out bonds to hydrogen. The formation energy is from the elements' crystals and molecules, whose runs had their own cutoff and k-meshes, with no correction. The electrons' responses are plain r²SCAN's. The spectrum is of independent electrons on a finer mesh, with the empty bands raised by HSE06's shift. The index is at 633 nm, from ε∞ in a finite field, with that spectrum's dispersion. A defect's absorption can pull a cell's index below √ε∞.", "check_against_measurements": {"summary": "Against measurements on deposited films, at their measured densities, this method's mean error, and its root-mean-square error in a change, were: Young's modulus 15% high and 31% (9 cases, and 4 with no value); index 31% high and 76% (10 cases, and 7 with no value); dielectric constant κ 4% low and 23% (13 cases, and 1 with no value). Over amorphous materials of all sorts, they were 1% high and 2% for 50 bond lengths, and 1% high and 13% for 53 coordination numbers. The index did no better than predicting no change. No formation energy or thermal conductivity was compared.", "properties": {"Young's modulus": {"bar": "missed, with an error in a change of 31%, against a bar of 22% and 143% for predicting no change", "least_change_taken_as_resolved": "37%"}, "dielectric constant κ": {"bar": "missed, with an error in a change of 23%, against a bar of 15% and 40% for predicting no change", "least_change_taken_as_resolved": "27%"}, "mean bond length": {"bar": "missed, with an error in a change of 2.7% among films, against a bar of 2% and 22% for predicting no change", "least_change_taken_as_resolved": "4%"}, "mean coordination number": {"bar": "missed, with an error in a change of 13% (15% among films), against a bar of 10% and 69% for predicting no change", "least_change_taken_as_resolved": "17%"}}, "failed": {"refractive index": "an error in a change of 76%, against a bar of 3.5% and 18% for predicting no change"}}, "atoms_in_the_cell": {"B": 23, "H": 13, "Si": 73}, "density_g_per_cm3": 2.285, "youngs_modulus_gpa": 107.964, "mean_coordination": 4.448, "mean_bond_length_angstrom": 2.186, "formation_energy_ev_per_atom": 0.249, "pressure_gpa": 1.499, "bulk_modulus_gpa": 82.441, "shear_modulus_gpa": 42.116, "hse06_gap_between_levels_at_gamma_ev": 0.19, "failures": ["It gave no response to a field. Its gap in r²SCAN is under 0.25 eV, which is too narrow for a finite field."], "structure_from_the_learned_potential": {"cubic_cell_side_angstrom": 11.888, "positions_angstrom": {"B": [[7.595, 5.872, 0.899], [3.057, 7.119, 4.629], [6.506, 7.213, 0.454], [9.963, 2.112, 4.86], [8.992, 7.493, 10.879], [3.817, 11.53, 4.023], [2.61, 8.703, 4.038], [7.736, 7.23, 9.679], [1.843, 5.893, 4.787], [6.308, 5.531, 11.643], [5.234, 0.156, 4.906], [10.959, 10.266, 6.851], [0.89, 8.887, 4.833], [3.605, 8.58, 5.505], [7.976, 4.883, 11.395], [6.649, 11.71, 8.841], [9.164, 6.086, 0.03], [7.404, 8.243, 11.138], [7.084, 5.566, 10.027], [3.948, 11.501, 5.823], [3.123, 10.084, 3.123], [8.255, 7.498, 0.595], [8.794, 5.901, 10.17]], "H": [[8.005, 11.305, 5.682], [3.292, 0.637, 3.616], [10.262, 11.234, 6.97], [1.172, 8.638, 9.116], [7.344, 1.455, 6.084], [6.538, 0.739, 8.065], [5.736, 7.656, 1.248], [10.569, 1.457, 5.675], [8.719, 8.145, 1.481], [1.019, 8.429, 5.936], [7.218, 9.417, 11.048], [9.491, 10.936, 8.845], [4.745, 8.864, 5.26]], "Si": [[11.014, 6.575, 7.189], [6.638, 0.378, 1.949], [3.52, 3.402, 6.016], [6.352, 10.004, 7.843], [7.968, 8.312, 7.983], [11.058, 3.19, 9.224], [1.755, 11.245, 2.25], [11.24, 10.342, 11.217], [5.45, 0.32, 10.33], [0.89, 10.902, 7.5], [6.801, 9.519, 3.36], [10.057, 1.664, 0.734], [6.919, 3.623, 4.1], [8.281, 3.629, 7.696], [5.757, 1.658, 3.612], [3.682, 1.434, 9.224], [10.266, 8.791, 7.966], [0.495, 7.716, 1.419], [1.847, 1.197, 10.7], [5.292, 4.634, 5.315], [2.251, 10.457, 4.936], [4.686, 4.302, 11.589], [8.292, 10.638, 1.904], [10.25, 10.649, 3.099], [0.026, 2.552, 11.294], [0.675, 4.229, 0.864], [4.499, 2.471, 1.606], [9.867, 5.113, 8.654], [4.353, 3.634, 9.371], [10.387, 1.115, 3.158], [0.406, 4.965, 5.895], [2.189, 7.542, 11.704], [0.823, 7.342, 9.821], [2.734, 5.349, 0.436], [3.926, 4.727, 2.323], [4.692, 6.308, 3.837], [1.596, 6.374, 7.82], [10.912, 3.794, 4.358], [6.779, 7.271, 3.867], [5.791, 7.164, 10.376], [6.642, 10.711, 5.506], [2.988, 0.754, 0.778], [2.488, 4.157, 4.068], [3.473, 1.246, 6.834], [3.047, 9.529, 10.686], [10.633, 8.373, 10.215], [9.916, 7.201, 5.137], [8.239, 2.564, 5.646], [0.808, 0.898, 3.774], [8.486, 11.779, 9.55], [4.439, 8.84, 8.868], [1.189, 1.041, 6.253], [1.205, 10.987, 9.927], [10.877, 5.917, 1.148], [8.317, 2.911, 11.504], [10.01, 5.662, 3.331], [5.745, 6.09, 6.976], [10.864, 9.441, 5.02], [3.651, 7.393, 7.163], [7.764, 5.422, 2.829], [7.675, 7.117, 6.013], [4.933, 10.413, 2.337], [11.834, 9.97, 1.521], [8.98, 2.148, 9.357], [1.183, 7.325, 3.599], [0.776, 3.106, 2.978], [2.534, 4.243, 7.989], [4.429, 10.904, 0.085], [9.272, 11.475, 11.741], [6.331, 4.53, 8.541], [6.307, 1.782, 0.107], [3.23, 10.08, 7.089], [0.627, 3.051, 7.391]]}}, "structure_relaxed_by_dft": {"cubic_cell_side_angstrom": 11.888, "positions_angstrom": {"B": [[7.605, 5.9, 0.926], [3.102, 7.103, 4.611], [6.56, 7.274, 0.473], [9.997, 2.037, 4.888], [9.073, 7.478, 10.899], [3.729, 11.687, 3.965], [2.726, 8.8, 4.165], [7.824, 7.232, 9.676], [1.807, 5.917, 4.824], [6.316, 5.576, 11.649], [4.931, 0.291, 5.187], [10.835, 10.315, 6.846], [0.962, 9.079, 4.918], [3.694, 8.451, 5.611], [7.986, 4.883, 11.415], [6.674, 11.662, 8.825], [9.197, 6.078, 0.064], [7.521, 8.282, 11.155], [7.112, 5.581, 10.025], [3.266, 11.637, 5.659], [3.211, 10.154, 3.14], [8.32, 7.516, 0.622], [8.847, 5.877, 10.193]], "H": [[7.744, 11.354, 5.743], [3.329, 0.775, 3.368], [10.039, 11.219, 6.905], [1.282, 8.585, 9.097], [7.36, 1.451, 6.099], [6.58, 0.679, 8.015], [5.788, 7.752, 1.249], [10.64, 1.379, 5.682], [8.788, 8.152, 1.526], [0.983, 8.588, 6.035], [7.359, 9.462, 11.053], [9.513, 10.836, 8.947], [4.826, 8.833, 5.484]], "Si": [[11.058, 6.572, 7.272], [6.535, 0.358, 2.05], [3.508, 3.471, 6.01], [6.254, 9.949, 7.888], [7.959, 8.327, 7.973], [11.12, 3.1, 9.214], [1.804, 11.188, 2.005], [11.218, 10.352, 11.192], [5.501, 0.291, 10.325], [0.725, 10.951, 7.528], [6.705, 9.546, 3.431], [10.053, 1.663, 0.748], [6.946, 3.583, 4.122], [8.33, 3.6, 7.717], [5.653, 1.655, 3.723], [3.763, 1.389, 9.189], [10.236, 8.824, 7.982], [0.518, 7.711, 1.51], [1.891, 1.202, 10.643], [5.313, 4.649, 5.27], [1.835, 10.873, 4.392], [4.697, 4.325, 11.6], [8.292, 10.652, 1.972], [10.26, 10.56, 3.104], [0.062, 2.523, 11.302], [0.704, 4.227, 0.821], [4.547, 2.459, 1.657], [9.934, 5.062, 8.698], [4.423, 3.584, 9.388], [10.239, 1.042, 3.146], [0.402, 4.962, 5.917], [2.193, 7.57, 11.77], [0.877, 7.337, 9.868], [2.741, 5.369, 0.411], [3.929, 4.735, 2.301], [4.717, 6.333, 3.775], [1.612, 6.302, 7.887], [10.947, 3.731, 4.363], [6.8, 7.283, 3.899], [5.928, 7.235, 10.399], [6.373, 10.772, 5.578], [3.084, 0.767, 0.695], [2.481, 4.197, 4.042], [3.867, 1.302, 6.756], [2.998, 9.496, 10.631], [10.696, 8.347, 10.205], [9.966, 7.114, 5.181], [8.282, 2.543, 5.673], [0.653, 0.949, 3.64], [8.497, 11.744, 9.553], [4.513, 8.604, 9.014], [1.353, 0.984, 6.149], [1.198, 10.995, 9.905], [10.904, 5.896, 1.193], [8.333, 2.902, 11.505], [10.017, 5.595, 3.364], [5.765, 6.014, 6.987], [10.84, 9.419, 5.054], [3.715, 7.286, 7.241], [7.763, 5.413, 2.852], [7.692, 7.093, 6.034], [4.959, 10.406, 2.184], [11.817, 9.951, 1.481], [9.03, 2.101, 9.365], [1.243, 7.444, 3.698], [0.813, 3.18, 2.943], [2.561, 4.183, 8.048], [4.426, 10.828, 11.86], [9.25, 11.481, 11.756], [6.387, 4.497, 8.548], [6.338, 1.74, 0.124], [2.625, 9.912, 6.512], [0.711, 2.982, 7.375]]}}, "run_times": ["melt and quenches on learned NEPs in LAMMPS, and an anneal on PET-MAD-S 1.6, 6 runs (109 to 110 atoms): 2,637 to 3,086 s each on 4 vCPUs (Intel Xeon).", "r²SCAN+rVV10 relaxation in VASP, 6 runs (109 to 110 atoms): 388 to 834 s each on 16 vCPUs (AMD EPYC, Intel Xeon).", "r²SCAN response to a field in VASP, with no result, 3 runs: 36 to 61 s each on 16 vCPUs (AMD EPYC, Intel Xeon).", "r²SCAN+rVV10 elastic constants in VASP, 6 runs (109 to 110 atoms): 462 to 1,340 s each on 16 vCPUs (AMD EPYC, Intel Xeon).", "HSE06 levels in VASP, 4 runs (109 atoms): 65 to 79 s each on 16 vCPUs (AMD EPYC, Intel Xeon).", "r²SCAN optical spectrum in VASP, 4 runs (109 atoms): 239 to 583 s each on 16 vCPUs (AMD EPYC, Intel Xeon).", "r²SCAN response to a field in VASP (109 atoms): 789 s on 16 vCPUs (Intel Xeon).", "r²SCAN+rVV10 force constants in VASP (109 atoms): 378 s on 16 vCPUs (AMD EPYC)."]}